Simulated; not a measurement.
{"formula": "NiCr2Se4", "space_group": "C2/m", "property": "electric field gradients and quadrupole couplings", "method": {"name": "r²SCAN", "program": "our DFT code", "known_error": "In our tests on 74 crystals, none a known magnet or with a U, 83 quadrupole couplings lay typically 10% from the measured ones, but small ones can be far off, and in four salts with nearly degenerate d orbitals Fe's Mössbauer splittings were mostly 1.6 to 3 times too large."}, "notes": ["The gradients are for atoms at rest. Vzz is the tensor's principal value of largest size. A coupling is the size of eQVzz/h, for the isotope's tabulated quadrupole moment Q (Stone, IAEA, INDC(NDS)-0833, 2021). A site's number counts its element's sites in the structure's order.", "The gradient at Ni is less sure than the known error says. In our repeats of gradients over 0.3 × 10²¹ V/m² that passed our other checks, our DFT code's and VASP's sizes differed by over a quarter at 17 of 48 sites of Ni and 12 of 44 of Ir, against 4% of all others.", "The gradients are those of the magnetic state, whose order, uneven filling of the orbitals or slight distortion can give a site a gradient or an asymmetry that the structure's symmetry forbids. Where it makes a site's atoms differ, the largest is given. An NQR line leaves out the hyperfine field of that order, which would split it.", "The remaining notes are on the crystal's structure and ground state.", "r²SCAN's large moments can open a gap in a chalcogenide or pnictide of Fe, Co or Ni that is really a metal, as FeSe is, though a real gap may also be over twice as wide.", "r²SCAN can choose the wrong magnetic order, or give one to a crystal that really has none."], "values": {"sites": {"Ni": {"Vzz_1e21_V_per_m2": 1.74, "asymmetry": 0.76, "isotope": "61Ni", "quadrupole_coupling_size_MHz": 6.81, "highest_NQR_line_MHz": 3.72}, "Cr": {"Vzz_1e21_V_per_m2": -0.89, "asymmetry": 0.09, "Vzz_axis": "towards a neighbouring Se", "isotope": "53Cr", "quadrupole_coupling_size_MHz": 3.22, "highest_NQR_line_MHz": 1.61}, "Se1": {"Vzz_1e21_V_per_m2": 7.37, "asymmetry": 0.31}, "Se2": {"Vzz_1e21_V_per_m2": -5.75, "asymmetry": 0.68}}}, "structure": {"cell": {"a": 13.06, "b": 3.639, "c": 6.237, "beta": 117.44}, "sites": [["Ni", "2a", 0, 0, 0], ["Cr", "4i", 0.2597, 0, 0.2793], ["Se", "4i", 0.1196, 0, 0.4489], ["Se", "4i", 0.3672, 0, 0.0248]], "relaxed_in": "r²SCAN", "starting_structure": "a calculated one from the Materials Project"}, "ground_state": {"method": "r²SCAN", "program": "our DFT code", "energy_above_hull_meV_per_atom": 4, "magnetic_order": "antiferromagnetic"}, "notes_on_the_results": {"notes": ["By Löwdin's projections, Cr's d orbitals hold 4.79 electrons, and dxy + dx²−y² − (dxz + dyz)/2 − dz² is −0.03, with z along the axis of Vzz. These counts move charge from anions to cations, so they compare only between sites with like neighbours, and to about 0.03 electron. A positive imbalance makes Vzz more positive, but uneven p orbitals, which aren't counted, often outweigh it."]}, "run_times": {"this_property": ["Our DFT code, r²SCAN single point with electric field gradients (14 atoms, 384 k-points, spin-polarised): 39 s on 16 vCPUs (AMD EPYC).", "Our DFT code, r²SCAN single point (14 atoms, 384 k-points, spin-polarised): 1.7 min on 16 vCPUs (AMD EPYC).", "Together these used 37 vCPU-minutes."]}}